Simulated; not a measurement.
{"formula": "MgMn3CrO8", "space_group": "Cm", "property": "magnetic ordering temperature, exchange couplings and magnons", "method": {"name": "r²SCAN+U (U = 1.7 eV on Mn and 1 eV on Cr) fit to collinear orders' energies, with a classical Monte Carlo", "program": "The DFT code and UppASD 6.0.2", "known_error": "On oxides and fluorides with a U it was mostly too low, and came within a quarter of the measured ordering temperature for 7 of 9 in our first test but only 1 of 11 in a second, where it gave 0.1 to 2 times the measured one, and it was far too high for a ferromagnetic iodide."}, "notes": ["These values belong to the calculated collinear order, which may well not be the real one, and another order would have others.", "The couplings are from the energies of collinear orders, with the relaxed crystal held. 25 runs were made, in cells of up to 26 atoms. The k-meshes have 32 to 64 points.", "The Curie–Weiss temperature is much rougher than an ordering temperature, and can have the wrong sign where couplings compete.", "A coupling's neighbours are the number of such pairs that an atom of its first site has, on average.", "With a U the couplings and magnons may still be too strong. Classical spins order too low, which can hide that in the temperature.", "An element's sites are numbered as they come in the structure.", "The remaining notes are on the crystal's structure and ground state.", "In our tests on oxides, the gap in r²SCAN with a U missed measured ones by 0.5 eV on average, and was about as often too wide as too narrow.", "r²SCAN+U can choose the wrong magnetic order, or give one to a crystal that really has none."], "caution": "Some of these results are doubtful; see the notes after them.", "structure": {"cell": {"a": 10.148, "b": 5.749, "c": 5.814, "beta": 123.03}, "sites": [["Mg", "2a", 0, 0, 0], ["Mn", "2a", 0.3842, 0, 0.1288], ["Mn", "4b", 0.1314, 0.2557, 0.6225], ["Cr", "2a", 0.3836, 0, 0.6217], ["O", "2a", 0.1268, 0, 0.838], ["O", "2a", 0.1464, 0, 0.4118], ["O", "2a", 0.6156, 0, 0.8245], ["O", "2a", 0.6452, 0, 0.4271], ["O", "4b", 0.3618, 0.2271, 0.8609], ["O", "4b", 0.4125, 0.2239, 0.3963]], "relaxed_in": "r²SCAN+U (U = 1.7 eV on Mn and 1 eV on Cr)", "starting_structure": "a calculated one from the Materials Project"}, "values": {"neel_temperature_K": null, "mean_field_temperature_K": null, "curie_weiss_temperature_K": 79, "model_keeps_the_order": null, "magnon_bandwidth_meV": null, "mean_spins_with_what_they_induce_μB": {"Mn1": 4.0, "Mn2": 3.0, "Cr": 3.0}, "chief_couplings": [{"pair": "Mn2–Mn2", "distance_Å": 2.81, "neighbours": 1, "spins": "parallel", "J_meV": 8.1}, {"pair": "Mn2–Mn2", "distance_Å": 2.94, "neighbours": 1, "spins": "parallel", "J_meV": 2.0}, {"pair": "Mn1–Cr", "distance_Å": 2.87, "neighbours": 1, "spins": "parallel", "J_meV": -18.0}, {"pair": "Mn1–Cr", "distance_Å": 2.94, "neighbours": 1, "spins": "opposed", "J_meV": -10.0}, {"pair": "Mn2–Cr", "distance_Å": 2.88, "neighbours": 1, "spins": "parallel", "J_meV": 9.8}, {"pair": "Mn2–Cr", "distance_Å": 2.95, "neighbours": 1, "spins": "opposed", "J_meV": -0.9}, {"pair": "Mn1–Mn2", "distance_Å": 2.94, "neighbours": 2, "spins": "parallel", "J_meV": 17.1}, {"pair": "Mn1–Mn2", "distance_Å": 3.03, "neighbours": 2, "spins": "parallel", "J_meV": 4.7}]}, "ground_state": {"method": "r²SCAN+U", "program": "dft", "energy_above_hull_meV_per_atom": 47, "magnetic_order": "antiferromagnetic"}, "notes_on_the_results": {"notes": ["They are fitted to E = −Σ J e·e over pairs of unit vectors, so a positive J favours parallel spins. There are 16 couplings, out to 5.1 Å, which take in those of longer bonds. Of the couplings, 8 are too small to tell from none, and taken as none. The fit misses the energies by 0.65 meV per spin, where those energies span 37 meV per spin. So large a misfit could hide weak couplings that matter, so the results are rough.", "All of one atom's couplings add up to: Mn1 +35.7, Mn2 +42.7, Cr +13.6 meV. In such a sum each counts as positive where it favours this order. In the model, parallel spins lie 5.9 meV per spin above this order, with the structure held.", "Cooled in UppASD, the model ends in a spiral or canted state, 0.71 meV per spin below this order. That gain is 4.0% of the cooled state's energy. In that state the Mn1–Cr pairs at 2.87 Å that are parallel in this order have a mean cosine of −0.06, and the Mn2–Cr pairs at 2.88 Å that are parallel in this order have a mean cosine of +0.51. The gain is under twice what the fit misses its own energies by, so it doesn't show which state is really lower.", "In a classical Monte Carlo (UppASD) the cooled state orders at 43 K, against 151 K in mean field. Since that state isn't the collinear order that was calculated, neither of its temperatures is given as a value.", "With the same couplings, quantum spins that all had one S would have mean-field and Curie–Weiss temperatures (S + 1)/S times as large as these classical ones. But the model's moments differ in size, and if the real spins do too, no such factor holds.", "The remaining notes are on the crystal's structure and ground state.", "Learned potentials relaxed some other structures of this formula and put them higher, and DFT didn't calculate them, so one may still be lower."]}, "run_times": {"this_property": ["r²SCAN+U single point, 15 runs (spin-polarised): from 19 s (13 atoms, 4×4×4 k-mesh) to 54 s (26 atoms, 32 k-points) on 4 vCPUs (AMD EPYC), summing to 8.7 min.", "r²SCAN+U single point, 10 runs (26 atoms, 36 k-points, spin-polarised): 13 to 22 s each on 16 vCPUs (AMD EPYC), summing to 2.9 min.", "UppASD, classical Heisenberg Monte Carlo temperature scan with the model's ground state (8 spins and 24 couplings per cell, supercells of some thousands of spins): 37 s on 16 vCPUs (AMD EPYC).", "Together these used 91 vCPU-minutes."]}}